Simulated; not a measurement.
{"material": "amorphous SiO₂/largely crystalline HfO₂ with an oxide layer of Rb, at 10.9×10¹⁴ cations/cm²", "family": "thinner and thicker dipole layers between amorphous silica and largely crystalline hafnia", "design": {"dopant": "Rb", "codopant": null, "share": 50, "cations": 12}, "added_cations_1e14_per_cm2": {"Rb": 10.88}, "method": "Learned potentials made this structure. NEP89 quenched the two films, and PET-MAD relaxed them, and then, with every mass set to 25 u, melted the middle of the stack at 5000 K, held it at 3200 K for 4.5 ps, cooled it to 1400 K in 9 ps and then to 100 K, and relaxed it. r²SCAN at 500 eV (PAW, Γ point, dipole correction) then relaxed it for up to 12 steps, towards 0.12 eV/Å. Atoms tagged 0 stayed where the potentials put them, and those tagged 2 moved as one body. The undoped stacks' and crystalline oxides' values were calculated beforehand in the DFT code, with the same PAW files. A threshold shift is the vacuum step of a blank, which is the same stack with a layer of HfO₂, less this stack's. The blank's layer has as many cations as this one. What HSE06 adds to the blank is taken from a blank with eight. No cell was tested for whether bonds still join the silica to the hafnia.", "check_against_measurements": "At this dose the method failed its check. With La, Al and Y, mean shifts from the blank were 0.37 V off, where predicting no shift gives 0.29, though the three came out in the measured order. From the stack with no layer, which wasn't the check's zero, they were 0.20 V off. The measured values were interpolated or scaled from other doses, and the other elements and quantities are unchecked at this one. No measured shift was compared for Rb.", "limits": "There is no silicon channel, gate metal or fixed charge, and the layer was put at the interface by hand. The potentials have no explicit long-range electrostatics. PET-MAD's energies favour large dipoles more than r²SCAN's do, so it probably exaggerates differences between layers. The slab's free faces can set its gap. The melt's height is fixed by an assumed volume for each oxide, which the added thickness mostly repeats.", "note": "This is one small glass. Its step scatters from glass to glass by 0.6 to 1.2 V, depending on the layer, so only the mean of many is a prediction. A state's shares are as the DFT code divides it among the atoms, and another division would give other shares.", "zero_of_the_shifts": "The blank only adds HfO₂ to HfO₂, which should shift nothing, yet its vacuum step lies 0.41 ± 0.05 V from that of the stack with no layer, for an unknown cause. So the zero of these shifts is unsure by about that much, and those from the blank were mostly more negative than the measured ones.", "threshold_shift_of_all_cells_V": {"mean": -2.973, "standard_error": 0.124, "cells": 98, "mean_from_the_stack_with_no_layer": -2.576}, "r2SCAN": {"vacuum_step_hafnia_less_silica_eV": 3.272, "slab_gap_eV": 0.628, "highest_filled_state_shares": {"O": 0.95, "Si": 0.0, "Hf": 0.05, "Rb": 0.0}, "lowest_empty_state_shares": {"O": 0.66, "Si": 0.29, "Hf": 0.0, "Rb": 0.05}, "threshold_shift_V": -4.928, "largest_force_left_eV_per_angstrom": 0.914, "dopants": {"Rb": {"effective_coordination_number": 5.03, "oxygen_bond_angstrom": 2.811, "share_of_its_oxygens_on_Si": 0.47, "share_of_its_oxygens_on_Hf": 0.53}}, "Si_O_Si_bridges": 44, "oxygens_on_one_Si": 5, "O_O_bonds": 1}, "structure_from_the_learned_potentials": {"cell_angstrom": [10.5, 10.5, 31.0], "elements": "O Si O O Si O O O O O O O Si Si O O Si Si O O Si O O O O O O Si Si O Si Si O Si Si Si O Si O O O Si Si O O O O O Si Si O O Si Si O O O O O O Si O O O O Si O O O O Si O O O O Hf O O Hf O O O O O O O Hf O O O O O O Hf O O O O Hf O O O Hf Hf O O Hf Hf O O O O O O O O Hf O Hf O Hf Hf O Hf O Hf O Hf O Hf Hf O Hf O O Hf O Hf Hf O O Hf O Hf O O Rb O Rb Rb O Rb Rb Rb Rb Rb Rb O O Rb Rb Rb", "tags": "111010100010011100000100100111111011000101011111000100100001010010110010122222112211112221212122112212111122211111121222122221212111212122211211111111111111111111", "positions_angstrom": [[2.115, 7.404, 10.278], [1.663, 8.516, 13.299], [9.341, 2.92, 11.803], [10.174, 3.996, 5.324], [5.357, 1.622, 11.643], [6.128, 1.006, 5.802], [5.388, 1.637, 10.035], [4.032, 7.667, 8.425], [0.287, 7.834, 7.64], [8.171, 8.088, 7.99], [4.862, 0.181, 12.102], [9.475, 1.37, 5.715], [5.433, 10.312, 6.696], [1.866, 6.237, 11.382], [9.794, 8.786, 10.0], [9.163, 0.272, 11.826], [9.619, 8.668, 8.39], [2.504, 10.096, 6.958], [2.319, 4.42, 5.702], [2.261, 8.677, 6.156], [0.765, 8.012, 6.096], [6.945, 6.99, 10.072], [1.303, 0.606, 6.585], [10.314, 9.224, 5.485], [8.12, 8.389, 12.002], [5.412, 8.695, 6.379], [7.575, 3.194, 5.626], [2.367, 5.662, 14.47], [4.234, 9.244, 11.556], [0.426, 5.413, 11.582], [6.857, 7.34, 11.697], [8.372, 1.63, 11.424], [10.424, 3.839, 9.719], [4.936, 7.294, 7.121], [2.96, 3.744, 12.201], [0.141, 3.802, 11.305], [6.409, 2.52, 7.928], [6.594, 1.3, 8.99], [6.242, 6.45, 7.568], [1.526, 3.03, 11.77], [8.523, 5.543, 8.548], [9.463, 9.167, 11.551], [10.264, 0.127, 6.369], [7.975, 1.403, 9.838], [0.977, 5.246, 15.024], [2.944, 9.176, 12.546], [6.896, 6.1, 12.638], [5.44, 8.2, 11.888], [9.132, 2.937, 6.032], [0.816, 5.0, 5.956], [6.099, 10.469, 8.179], [0.262, 8.746, 12.436], [6.217, 2.586, 6.303], [9.75, 4.507, 8.422], [3.536, 6.323, 15.28], [9.269, 3.171, 7.637], [0.504, 5.069, 7.554], [4.152, 6.164, 6.245], [0.719, 6.55, 5.392], [2.029, 6.823, 12.956], [3.755, 4.588, 6.475], [3.026, 4.321, 13.677], [2.544, 9.824, 8.55], [3.454, 4.271, 8.039], [1.558, 8.785, 14.812], [7.463, 6.754, 8.561], [3.002, 5.065, 11.21], [6.904, 1.903, 12.161], [3.888, 0.28, 6.555], [4.923, 3.544, 5.977], [3.17, 8.544, 9.498], [9.679, 10.195, 7.832], [3.744, 4.154, 22.004], [2.642, 2.394, 23.656], [10.417, 2.385, 23.851], [4.047, 7.635, 24.146], [2.675, 0.636, 25.607], [7.926, 0.637, 25.607], [7.626, 5.884, 21.481], [3.831, 7.595, 22.096], [10.41, 5.882, 23.855], [7.92, 4.136, 25.622], [4.68, 0.329, 17.982], [3.692, 9.217, 20.054], [3.772, 6.254, 19.889], [10.356, 0.768, 18.068], [9.293, 4.132, 24.146], [2.67, 4.134, 25.616], [0.236, 0.63, 25.666], [6.616, 4.222, 21.384], [2.634, 5.879, 23.659], [3.624, 2.199, 19.848], [7.884, 5.88, 23.661], [10.403, 4.182, 20.53], [7.893, 2.396, 23.66], [10.417, 9.38, 23.847], [9.052, 2.539, 20.027], [9.099, 7.632, 21.942], [1.384, 2.384, 25.238], [7.923, 7.633, 25.612], [1.334, 7.636, 21.764], [5.482, 7.64, 25.676], [7.956, 6.516, 17.988], [7.687, 2.519, 21.502], [1.053, 2.666, 19.818], [1.058, 5.829, 20.023], [4.046, 4.136, 24.146], [6.635, 2.388, 25.243], [5.163, 9.384, 23.854], [6.531, 7.554, 21.956], [8.768, 0.612, 21.944], [9.027, 9.336, 19.963], [1.274, 4.144, 21.931], [9.019, 5.813, 19.976], [1.019, 9.33, 19.88], [0.232, 7.633, 25.671], [10.421, 7.624, 20.291], [5.486, 0.636, 25.668], [9.298, 7.631, 24.143], [5.479, 4.136, 25.675], [7.788, 9.271, 21.53], [4.052, 0.638, 24.142], [2.671, 7.633, 25.613], [6.63, 5.885, 25.246], [5.168, 2.389, 23.853], [4.778, 0.549, 19.914], [5.16, 5.888, 23.86], [2.338, 9.445, 21.532], [2.641, 9.383, 23.658], [2.581, 5.854, 21.51], [10.305, 0.683, 19.987], [9.067, 4.202, 22.07], [1.383, 9.38, 25.238], [1.248, 0.72, 21.536], [7.893, 9.383, 23.659], [2.509, 2.456, 21.464], [0.229, 4.132, 25.672], [9.303, 0.632, 24.141], [6.633, 9.385, 25.24], [3.799, 0.607, 21.982], [6.223, 9.473, 20.299], [1.379, 5.88, 25.242], [10.172, 7.394, 18.139], [5.084, 7.703, 20.499], [6.436, 1.592, 20.344], [6.596, 6.598, 19.571], [5.378, 4.088, 19.053], [9.976, 6.086, 17.474], [5.826, 4.697, 14.772], [9.079, 6.374, 14.606], [4.273, 2.79, 12.024], [2.614, 8.769, 17.648], [5.33, 8.466, 15.218], [9.471, 3.266, 17.224], [2.158, 2.249, 8.824], [2.409, 1.746, 17.532], [5.35, 4.624, 9.762], [7.536, 7.916, 16.708], [7.369, 4.963, 17.02], [9.903, 9.338, 16.291], [2.173, 5.368, 17.706], [7.377, 10.483, 17.95]]}, "structure_after_r2SCAN": {"cell_angstrom": [10.5, 10.5, 31.0], "elements": "O Si O O Si O O O O O O O Si Si O O Si Si O O Si O O O O O O Si Si O Si Si O Si Si Si O Si O O O Si Si O O O O O Si Si O O Si Si O O O O O O Si O O O O Si O O O O Si O O O O Hf O O Hf O O O O O O O Hf O O O O O O Hf O O O O Hf O O O Hf Hf O O Hf Hf O O O O O O O O Hf O Hf O Hf Hf O Hf O Hf O Hf O Hf Hf O Hf O O Hf O Hf Hf O O Hf O Hf O O Rb O Rb Rb O Rb Rb Rb Rb Rb Rb O O Rb Rb Rb", "tags": "111010100010011100000100100111111011000101011111000100100001010010110010122222112211112221212122112212111122211111121222122221212111212122211211111111111111111111", "positions_angstrom": [[2.081, 7.415, 10.236], [1.519, 8.482, 13.331], [9.27, 2.924, 11.79], [10.174, 3.996, 5.324], [5.278, 1.635, 11.623], [6.128, 1.006, 5.802], [5.367, 1.644, 10.008], [4.032, 7.667, 8.425], [0.287, 7.834, 7.64], [8.171, 8.088, 7.99], [4.66, 0.221, 12.023], [9.475, 1.37, 5.715], [5.433, 10.312, 6.696], [1.784, 6.265, 11.376], [9.747, 8.785, 9.99], [9.085, 0.257, 11.805], [9.619, 8.668, 8.39], [2.504, 10.096, 6.958], [2.319, 4.42, 5.702], [2.261, 8.677, 6.156], [0.765, 8.012, 6.096], [6.873, 7.085, 10.005], [1.303, 0.606, 6.585], [10.314, 9.224, 5.485], [8.047, 8.362, 11.976], [5.412, 8.695, 6.379], [7.575, 3.194, 5.626], [1.854, 5.409, 14.469], [4.13, 9.221, 11.608], [0.339, 5.46, 11.42], [6.774, 7.35, 11.646], [8.315, 1.63, 11.432], [10.368, 3.782, 9.71], [4.936, 7.294, 7.121], [2.888, 3.77, 12.22], [0.069, 3.828, 11.317], [6.409, 2.52, 7.928], [6.594, 1.3, 8.99], [6.242, 6.45, 7.568], [1.465, 3.063, 11.742], [8.523, 5.543, 8.548], [9.386, 9.153, 11.546], [10.264, 0.127, 6.369], [7.964, 1.414, 9.825], [0.422, 4.825, 14.441], [2.86, 9.088, 12.591], [6.76, 5.975, 12.373], [5.382, 8.232, 11.839], [9.132, 2.937, 6.032], [0.816, 5.0, 5.956], [6.099, 10.469, 8.179], [0.201, 8.752, 12.363], [6.217, 2.586, 6.303], [9.75, 4.507, 8.422], [2.635, 6.199, 15.567], [9.269, 3.171, 7.637], [0.504, 5.069, 7.554], [4.152, 6.164, 6.245], [0.719, 6.55, 5.392], [1.844, 6.819, 12.942], [3.755, 4.588, 6.475], [2.908, 4.315, 13.705], [2.544, 9.824, 8.55], [3.454, 4.271, 8.039], [1.318, 8.846, 14.807], [7.463, 6.754, 8.561], [2.939, 5.103, 11.236], [6.831, 1.833, 12.138], [3.888, 0.28, 6.555], [4.923, 3.544, 5.977], [3.146, 8.528, 9.512], [9.679, 10.195, 7.832], [2.865, 4.236, 21.722], [1.752, 2.479, 23.409], [9.526, 2.471, 23.604], [3.156, 7.72, 23.899], [1.784, 0.722, 25.36], [7.036, 0.723, 25.36], [6.764, 5.946, 21.279], [2.953, 7.703, 21.816], [9.52, 5.967, 23.608], [7.03, 4.222, 25.375], [3.991, 0.419, 17.708], [2.809, 9.292, 19.725], [2.918, 6.308, 19.624], [9.395, 0.747, 17.883], [8.403, 4.218, 23.9], [1.78, 4.219, 25.37], [-0.655, 0.716, 25.419], [5.747, 4.314, 21.102], [1.744, 5.965, 23.412], [2.742, 2.275, 19.524], [6.993, 5.965, 23.414], [9.535, 4.273, 20.295], [7.003, 2.481, 23.414], [9.527, 9.466, 23.6], [8.194, 2.616, 19.802], [8.201, 7.701, 21.722], [0.494, 2.47, 24.992], [7.033, 7.718, 25.365], [0.461, 7.719, 21.558], [4.592, 7.725, 25.429], [7.217, 6.581, 17.779], [6.817, 2.611, 21.271], [0.195, 2.812, 19.509], [0.205, 5.938, 19.76], [3.156, 4.222, 23.899], [5.745, 2.473, 24.996], [4.273, 9.47, 23.607], [5.643, 7.598, 21.66], [7.897, 0.687, 21.658], [8.14, 9.381, 19.754], [0.396, 4.225, 21.678], [8.152, 5.9, 19.726], [0.131, 9.403, 19.7], [-0.658, 7.719, 25.424], [9.544, 7.704, 20.143], [4.596, 0.722, 25.422], [8.408, 7.716, 23.896], [4.589, 4.222, 25.428], [6.888, 9.333, 21.311], [3.162, 0.723, 23.895], [1.781, 7.718, 25.367], [5.74, 5.971, 24.999], [4.277, 2.474, 23.606], [3.922, 0.64, 19.655], [4.269, 5.973, 23.613], [1.496, 9.532, 21.283], [1.75, 9.469, 23.411], [1.72, 5.938, 21.281], [9.392, 0.708, 19.831], [8.18, 4.294, 21.817], [0.493, 9.466, 24.992], [0.38, 0.832, 21.277], [7.002, 9.469, 23.412], [1.655, 2.552, 21.199], [-0.661, 4.217, 25.426], [8.413, 0.718, 23.894], [5.743, 9.47, 24.994], [2.927, 0.689, 21.687], [5.339, 9.575, 20.083], [0.489, 5.966, 24.996], [9.237, 7.595, 17.946], [4.212, 7.786, 20.219], [5.565, 1.693, 20.097], [5.72, 6.77, 19.162], [4.683, 4.103, 18.766], [9.361, 6.353, 17.182], [5.305, 5.707, 14.871], [8.598, 6.186, 14.596], [4.207, 2.833, 11.958], [1.397, 7.969, 17.712], [4.195, 8.998, 16.197], [8.825, 3.238, 17.095], [2.224, 2.249, 8.967], [1.494, 1.276, 17.296], [5.348, 4.658, 9.888], [6.752, 7.811, 16.311], [6.799, 4.922, 16.894], [9.126, 9.37, 16.001], [1.589, 4.685, 17.858], [6.661, 10.708, 17.832]]}, "run_times": ["melt and quench of 2 cells with the learned potential PET-MAD, 64 runs (162 atoms): 3,650 to 7,437 s each on 4 vCPUs (AMD EPYC).", "r²SCAN relaxation, 106 runs (162 atoms): 187 to 972 s each on 16 vCPUs (AMD EPYC, Intel Xeon).", "HSE06 single point, 4 runs (162 atoms): 448 to 1,031 s each on 16 vCPUs (AMD EPYC, Intel Xeon).", "r²SCAN relaxation (162 atoms): 435 s on 16 vCPUs (AMD EPYC)."]}